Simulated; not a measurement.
{"formula": "LiBiO2", "space_group": "P4/nmm", "property": "band gap under pressure", "method": {"name": "r²SCAN+rVV10, from cells of slightly less and more volume with the shape and atoms relaxed, at 0 K", "program": "dft", "known_error": "In our tests of r²SCAN on nine mostly stiff crystals without moments, the gap's dE/d ln V was on average 1.0 eV from the measured one and its dE/dP 7 meV per GPa, though a soft crystal's error per GPa can be many times that."}, "notes": ["Its molecules, chains or layers are only weakly bound to one another, so the modulus, and any slope per GPa, is rough.", "The slopes leave out spin–orbit coupling, which can change them.", "The remaining notes are on the crystal's structure and ground state.", "A real form can lie above another if it is made at high pressure or temperature. DFT can also misrank two forms, as r²SCAN puts rutile above anatase, and hcp Co above bcc.", "The gap in r²SCAN+rVV10 is typically 20 to 30% too narrow, by our tests.", "With spin–orbit coupling a gap in r²SCAN+rVV10 is usually too narrow, so it needn't be nearer the real one than the gap without."], "caution": "Some of these results are doubtful; see the notes after them.", "values": {"gap_slope_with_pressure_meV_per_GPa": -23.5, "gap_slope_with_log_volume_eV": 1.43, "least_direct_gap_slope_with_log_volume_eV": 1.29, "hydrostatic_bulk_modulus_GPa": 61.0}, "structure": {"origin_choice": 2, "cell": {"a": 3.431, "c": 9.322}, "sites": [["Li", "2a", 0.75, 0.25, 0], ["Bi", "2c", 0.25, 0.25, 0.3125], ["O", "2c", 0.25, 0.25, 0.0955], ["O", "2c", 0.25, 0.25, 0.6861]], "relaxed_in": "r²SCAN+rVV10", "starting_structure": "a calculated one from the Materials Project"}, "ground_state": {"method": "r²SCAN+rVV10", "program": "dft", "energy_above_hull_meV_per_atom": 61, "band_gap_eV": 1.28, "band_gap_with_spin_orbit_eV": 0.99, "magnetic_order": "none"}, "notes_on_the_results": {"notes": ["With 2% less and more volume (steps of 0.02 in ln V), and the shape and atoms relaxed, the pressure changes by +1.37 and −1.06 GPa, which is a bulk modulus of 61.0 GPa. Each 1% of volume changes a by 0.14% and c by 0.72%.", "The r²SCAN+rVV10 gap changes by −25 meV when squeezed and by +32 meV when stretched, so dE/d ln V is 1.43 eV and dE/dP is −23.5 meV per GPa.", "The least direct gap changes by −22 meV when squeezed and by +30 meV when stretched, so its dE/d ln V is 1.29 eV and its dE/dP is −21.1 meV per GPa.", "A small strain leads to a lower energy, so the structure may be unstable, and these results are for it with its symmetry kept.", "The remaining notes are on the crystal's structure and ground state.", "The crystal lies 61 meV per atom above another structure of this formula, one from the Materials Project in space group C2/c."]}, "run_times": {"this_property": ["r²SCAN+rVV10 relaxation in a fixed cell, 7 runs (8 atoms, 324 k-points): from 5 s (1 step) to 12 s (5 steps) on 16 vCPUs (AMD EPYC), summing to 57 s.", "r²SCAN+rVV10 single point with band energies, 3 runs (8 atoms, 100 k-points): from 7 s (bands at 47 k-points) to 8 s (bands at 69 k-points) on 4 vCPUs (AMD EPYC), summing to 22 s.", "Together these used 17 vCPU-minutes."]}}